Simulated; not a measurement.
{"formula": "Ba2S3", "space_group": "Cm", "property": "orbital make-up of the electronic states", "method": {"name": "r²SCAN+rVV10, with Löwdin's projections of the states", "program": "our DFT code", "known_error": "In our tests on 61 crystals, our DFT code and VASP agreed within 0.05 eV on a centre and 1 point on a share nine times in ten, but another choice of orbitals often changes a share by 10 to 60% of itself, and typically moves a centre by 0.1 eV, or by 0.3 for an early metal's d and 0.7 for a metal's p."}, "notes": ["Our DFT code projects the states on free atoms' orbitals, made orthogonal by Löwdin's method, and our own script averages over energy, so counts and shares are approximate.", "A shell's centre is the mean energy of the middle 80% of its filled states, over all its element's atoms, and its marks are the means around their 10% and 90% points. Its count includes its share of the bonds, so a formally empty shell has one too.", "Energies are from the valence-band top, and states are counted down to −17 eV. A shell may have gaps between its marks, so its centre is a mean and needn't be a level. Weight in a distant band can pull a mark far out, and the centre too.", "The shares of the highest filled and the lowest empty state are means over any states that are degenerate with them. Those within 0.3 eV can differ, since a flatter band nearby can outweigh that state.", "The rest of the states lies in shells that aren't named, such as most elements' outer s, or in no orbital, as between the atoms. Most metals' empty p shells aren't projected on, so their neighbours' counts and shares take in part of that weight.", "The empty d shell of Ba is projected on for the shares, and not for the counts.", "The d shell of Ba is wide enough to take in part of the neighbours' states, so its weight in the filled states can be too high.", "These states are calculated without spin–orbit coupling, which would split Ba 5p.", "The remaining notes are on the crystal's structure and ground state.", "The gap in r²SCAN+rVV10 is typically 20 to 30% too narrow, by our tests."], "caution": "The crystal's structure or ground state is in some doubt; see the notes after the results.", "structure": {"cell": {"a": 8.028, "b": 6.013, "c": 6.46, "beta": 98.42}, "sites": [["Ba", "2a", 0, 0, 0], ["Ba", "2a", 0.3862, 0, 0.475], ["S", "2a", 0.0028, 0, 0.5165], ["S", "2a", 0.3953, 0, 0.9637], ["S", "2a", 0.6362, 0, 0.1497]], "relaxed_in": "r²SCAN+rVV10", "starting_structure": "a calculated one from the Alexandria database"}, "values": {"filled_shells": {"Ba 5p": {"electrons_per_atom": 6.0, "centre_eV": -12.19, "lower_mark_eV": -12.7, "upper_mark_eV": -11.2}, "S 3p": {"electrons_per_atom": 5.0, "centre_eV": -1.89, "lower_mark_eV": -5.1, "upper_mark_eV": -0.4}}, "shares_within_0.3_eV_of_the_valence_band_top_percent": {"S 3p": 91, "Ba 5d": 6, "the rest": 3}, "shares_within_0.3_eV_of_the_conduction_band_bottom_percent": {"S 3p": 52, "Ba 5d": 31, "the rest": 17}, "shares_of_the_highest_filled_state_percent": {"S 3p": 91, "Ba 5d": 7, "the rest": 2}, "shares_of_the_lowest_empty_state_percent": {"S 3p": 51, "Ba 5d": 29, "the rest": 20}}, "ground_state": {"method": "r²SCAN+rVV10", "program": "our DFT code", "energy_above_hull_meV_per_atom": 86, "magnetic_order": "none"}, "notes_on_the_results": {"notes": ["The highest energy at which Ba 5p holds most of the states is −11.62 eV, and the next band begins 0.75 eV above that.", "The remaining notes are on the crystal's structure and ground state.", "Another structure of this formula, one from the Materials Project in space group I4_1md, lies 46 meV per atom below the crystal."]}, "run_times": {"this_property": ["Our DFT code, r²SCAN+rVV10 single point with density of states, 2 runs (5 atoms, 144 k-points, 1,296-point k-mesh for the density of states): 22 s each on 16 vCPUs (AMD EPYC).", "Of these, the runs added for the analysis of the shells (methods run: r²SCAN+rVV10) used 5.9 vCPU-minutes.", "Of these, the runs added for the analysis of the band edges (methods run: r²SCAN+rVV10) used 5.9 vCPU-minutes.", "A calculation may also rest on runs that weren't added for it."]}}